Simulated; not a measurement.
{"formula": "RaMn(PO4)F2", "space_group": "P2_1/c", "property": "magnetic ground state among collinear orders", "method": {"name": "r²SCAN+U (U = 1.7 eV on Mn)", "program": "dft", "known_error": "On oxides and halides with a U in our tests, it told rightly whether a magnet has a net moment or is an antiferromagnet in 158 of 184, missed measured ordered moments by 0.3 μB on average, and gave an order to 10 of 11 that really have none."}, "notes": ["The moments are spins alone, and a site's is that within a sphere whose radius is about 0.4 of its atom's shortest bond.", "A label such as Mn1 counts that element's sites, in the structure's order.", "The values with spin–orbit coupling rest on a further run, with no atom moved and the spins started along c. All the others leave it out.", "Nearly all the compounds of Ra from which the hull is built are copies of like elements' compounds, so a missing competing phase is likelier than usual.", "In our tests on oxides, the gap in r²SCAN with a U missed measured ones by 0.5 eV on average, and was about as often too wide as too narrow."], "caution": "Some of these results are doubtful; see the notes after them.", "values": {"magnetic_order": "antiferromagnetic", "kind_of_order_is_decided_in_this_method": true, "net_moment_μB_per_formula_unit": 0.0, "site_moments_μB": {"Mn1": [3.37, -3.37], "Mn2": [3.31, -3.31]}, "with_spin_orbit": {"sizes_of_spin_moments_μB": {"Mn": 3.34}}, "without_it_on_the_same_k_points": {"sizes_of_spin_moments_μB": {"Mn": 3.34}}, "list_of_orders": [{"order": "the ground state's order (spins opposed in all of the Mn1–Mn2 pairs at 3.68 Å, all of the Mn1–Mn1 pairs at 5.27 Å and half of the Mn1–Mn2 pairs at 7.08 Å)", "energy_meV_per_magnetic_atom": -3.7}, {"order": "spins opposed in all of the Mn1–Mn2 pairs at 3.68 Å, none of the Mn1–Mn1 pairs at 5.27 Å and half of the Mn1–Mn2 pairs at 7.08 Å", "energy_meV_per_magnetic_atom": -2.2}, {"order": "spins opposed in all of the Mn1–Mn2 pairs at 3.68 Å, none of the Mn1–Mn1 pairs at 5.27 Å and all of the Mn1–Mn2 pairs at 7.08 Å", "energy_meV_per_magnetic_atom": -2.1}, {"order": "parallel spins", "energy_meV_per_magnetic_atom": 0}]}, "structure": {"cell": {"a": 5.2, "b": 13.103, "c": 8.062, "beta": 116.41}, "sites": [["Ra", "4e", 0.1451, 0.2021, 0.6873], ["Mn", "2a", 0, 0, 0], ["Mn", "2d", 0.5, 0, 0.5], ["P", "4e", 0.3704, 0.6064, 0.3028], ["O", "4e", 0.2108, 0.5916, 0.4237], ["O", "4e", 0.2838, 0.7099, 0.2089], ["O", "4e", 0.3011, 0.1082, 0.0628], ["O", "4e", 0.3049, 0.5194, 0.1597], ["F", "4e", 0.1791, 0.5629, 0.7633], ["F", "4e", 0.338, 0.1298, 0.4433]], "relaxed_in": "r²SCAN+U (U = 1.7 eV on Mn)", "starting_structure": "a guess, made by putting other elements into another crystal's structure, with its cell estimated from like compounds, by learned potentials and a fit to DFT's volumes"}, "ground_state": {"method": "r²SCAN+U", "program": "dft", "energy_above_hull_meV_per_atom": 0}, "notes_on_the_results": {"notes": ["By their coarse meshes of k-points, the list's energies can be several meV off.", "Spins are opposed in all of the Mn1–Mn2 pairs at 3.70 Å and in all of the Mn1–Mn1 pairs at 5.20 Å. The spins form (101) layers 1.7 Å apart, two up and two down.", "This is the lowest state found from 15 collinear starts. The list's distances and energies, per Mn, are from rougher runs with fewer k-points, on the structure relaxed from parallel spins. With the two compared states relaxed and with the full k-points, this state lies 12.6 meV per Mn below parallel spins. The list leaves out further states, from −2.1 up.", "The electrons with a U may settle in several states, and this is the lowest that a search found in this cell."]}}